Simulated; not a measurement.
{"formula": "CsNa2GdBr6", "space_group": "R3", "property": "effective masses", "method": {"name": "r²SCAN+rVV10 without spin–orbit coupling or phonons, as the bare bands' conductivity masses, averaged over each edge's carriers at 300 K", "program": "The DFT code and BoltzTraP2 26.3.1"}, "notes": ["A carrier's mass is the harmonic mean over directions.", "The distance to the next band is the least at one k-point, among the states within 0.1 eV of the edge.", "A density-of-states mass is that of one band with both spins which would hold as many carriers.", "Spin–orbit coupling on its heavy atoms can change the masses markedly.", "The moments are held in their order, which a real crystal may have lost at 300 K. Another order, even of nearly the same energy, can halve or double a heavy mass.", "Values are capped at 50 mₑ. A heavier mass is only rough, and the interpolation's noise can make it far too light.", "Coordinates of k are in the reciprocal axes of the conventional cell.", "The remaining notes are on the crystal's structure and ground state.", "The gap of a halide in r²SCAN+rVV10 is typically 25 to 35% too narrow, by our tests.", "r²SCAN+rVV10 can choose the wrong magnetic order, or give one to a crystal that really has none."], "caution": "Some of these results are doubtful; see the notes after them.", "values": {"electron_mass_mₑ": "over 50", "electron_masses_by_direction_mₑ": {"in the ab plane": "over 50", "along c": "over 50"}, "electron_density_of_states_mass_mₑ": 30, "effective_density_of_conduction_states_at_300_K_per_cm3": 4.2e+21, "conduction_bottom_at": "Γ", "distance_to_the_next_conduction_band_of_its_spin_eV": 0.03, "distance_to_the_conduction_bottom_of_the_other_spin_eV": 1.18, "hole_mass_mₑ": 3.4, "hole_masses_by_direction_mₑ": {"in the ab plane": 2.4, "along c": 18}, "hole_density_of_states_mass_mₑ": 12, "effective_density_of_valence_states_at_300_K_per_cm3": 1e+21, "valence_top_at": "near k = (0, 0.36, 0.5)", "distance_to_the_next_valence_band_of_its_spin_eV": 0.0, "distance_to_the_valence_top_of_the_other_spin_eV": 0.02}, "structure": {"cell": {"a": 7.528, "c": 20.646}, "sites": [["Cs", "3a", 0, 0, 0], ["Na", "3a", 0, 0, 0.2121], ["Na", "3a", 0, 0, 0.7341], ["Gd", "3a", 0, 0, 0.5427], ["Br", "9b", 0.0011, 0.3241, 0.4713], ["Br", "9b", 0.123, 0.7805, 0.2992]], "relaxed_in": "r²SCAN+rVV10", "starting_structure": "a calculated one, made by putting other elements into a structure from the Materials Project or the Crystallography Open Database and relaxing it with the learned potential PET-OMat"}, "ground_state": {"method": "r²SCAN+rVV10", "program": "dft", "energy_above_hull_meV_per_atom": 48, "magnetic_order": "ferromagnetic", "kind_of_order_is_decided_in_this_method": false}, "notes_on_the_results": {"notes": ["Electrons, whose edge lies at Γ: 4000 mₑ in the ab plane and 7400 along c, with a harmonic mean of 4800. Their density-of-states mass, that of one band with both spins which would hold as many carriers as all their valleys do, is 30.3 mₑ. At the edge's own wavevector, the next band of its spin lies 0.03 eV higher. Among the states within 0.1 eV of the edge, that vertical distance is no smaller. The other spin's edge lies about 1.18 eV higher.", "HSE06 puts the conduction bottom in the other spin, so the electrons' masses may differ from these.", "The conduction bottom is probably gadolinium's empty 4f level, as it chiefly was in 161 of the 162 similar crystals with such heavy electrons whose edges we analysed. The electrons' masses then depend strongly on where that level falls, and in one repeat a second code's was nearly three times as heavy.", "The remaining notes are on the crystal's structure and ground state.", "The magnetic order is undecided, since the lowest states are too close to rank with confidence. The spins lie 7.5 Å or more apart and hardly couple, so they would be paramagnetic at all but the lowest temperatures."], "on_the_method": {"known_error": "We have no test on magnets or on bands as narrow as its electrons' and holes', whose masses depend strongly on the functional, and whose real carriers often hop as small polarons."}}, "run_times": {"this_property": ["r²SCAN+rVV10 single point with band energies, 6 runs (10 atoms, 128 k-points, spin-polarised): from 7 s (bands at 1 k-point) to 98 s (bands at 320 k-points) on 16 vCPUs, summing to 5.5 min.", "BoltzTraP2, band interpolation and Boltzmann transport (10 atoms, 19 bands, 532 irreducible k-points): 9 s on 4 vCPUs (Intel Xeon).", "Together these used 88 vCPU-minutes."]}}